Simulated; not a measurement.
{"title": "On fluorinated monoclinic HfO₂(-111), with 18.3 F per nm², one Hf atom takes 1 tfac in exchange for the surface's halide", "sort": "ligand exchange", "process": "A model of a step in thermal atomic layer etching. Materials and reagents are varied systematically, so this pair needn't be a known or workable etch.", "surface": "fluorinated monoclinic HfO₂(-111), with 18.3 F per nm². The reacting atom is one of the top Hf atoms, chosen for its bonds to F. As prepared it has 5 F and 3 O as neighbours, of which 1 F is terminal. But the starting surface here is a rebuilt form that a search found, 1.19 eV below the prepared one in r²SCAN+rVV10, in which the Hf atom has already come out onto the surface, 6.3 Å from its site, and has 6 F as neighbours. An O and an F have also traded sites 8 Å from that atom, which gives 0.2 eV of that gain.", "notation": "Each energy is that of its equation's right side less the left, so it's negative where energy is released. What isn't in square brackets is a gas. tfac is trifluoroacetylacetonate.", "series": [{"series": "On fluorides and fluorinated surfaces, a metal atom takes 1 tfac in exchange for the surface's halide", "what_changes": "the surface", "here": "fluorinated monoclinic HfO₂(-111), with 18.3 F per nm²"}, {"series": "On fluorinated monoclinic HfO₂(-111), with 18.3 F per nm², one Hf atom takes 1 of an anionic ligand in exchange for the surface's halide", "what_changes": "the ligand", "here": "tfac"}, {"series": "On fluorinated monoclinic HfO₂(-111), with 18.3 F per nm², one Hf atom takes one tfac after another", "what_changes": "their number", "here": 1}], "method": {"slab": "The slab was cut from the bulk crystal, with 3 trilayers, of which the lowest is held. Some of the top layer's O were each exchanged for two F, at places that were sought with the learned potential PET-MAD and ranked in r²SCAN+rVV10. That layer is an oxyfluoride, with about a quarter of the F below the surface. Its back has the same ending, which is held too. For this record DFT relaxed all but the 48 held atoms of the slab's 132 (Hf₃₆O₄₈F₄₈), in a periodic cell of 11.87 by 12.09 Å at 114° (1.31 nm²) that is 30 Å high.", "dft": "Plane-wave PAW DFT in our DFT code, with a cutoff of 570 eV (around which the plane waves fade out), the Γ point alone, Gaussian smearing of 0.02 eV and a dipole correction. Each gas is one molecule in a box, at the same cutoff. Structures were converged on r²SCAN+rVV10's own forces, to 0.03 eV/Å unless a doubt says otherwise, by our optimiser, in which a learned potential only chooses the next point. Each energy is then a single point with a search for lower electronic states, magnetic ones included. The values in HSE06-D3(BJ), rev-vdW-DF2, RPBE and ωB97M-V are such single points on r²SCAN+rVV10's structures, and not those methods' own minima or saddles. RPBE has no dispersion term, so can put a state that dispersion binds, as it does a large adsorbed molecule, far too high.", "search": "Each changed surface was searched with the potential PET-MAD-S 1.6, learned from r²SCAN without spin, with D3(BJ) added, in 672 to 816 relaxations from random starts, short hot dynamics, ligands placed anew and hops of anions. Only forms in which every ligand is whole and bonded to the reacting atom, and no other metal atom has moved by over 1.6 Å, were counted. Those counts include a deeper search, from new starts and with more moves of anions, for the starting surface, the surface with 1 tfac on its Hf atom and 1 F fewer and the surface without its Hf atom and 4 F. The prepared surface stays the start unless DFT puts another form over 0.1 eV lower. A further search began from a form of the state before that DFT had relaxed. More starts were then made from these states' forms and their relatives' (with other ligands, or more or fewer, on this slab or a like one), and most were first relaxed and ranked with a second learned potential. Such a start led DFT to the given form of [the starting surface] and [the surface without its Hf atom and 4 F]. This record's counts and times leave out that ranking, and the starts that weren't kept. Molecules' shapes and spins were searched with the learned potential OrbMol-v2. DFT relaxed the lowest one or few of each, and its own lowest is given. A lower form may exist."}, "known_errors": ["This sort missed our check against the temperatures at which chlorosilanes and TiCl₄ begin to etch fluoride powders, which tests only an order. Over 17 cases, the energy of an atom's whole removal from one flat face in r²SCAN+rVV10 put 28 of 38 like pairs (74%) in the measured order, where the mark was 75% and chance gives 50%. Those cases rest on seven slabs, and no other ligand or sort of surface was tested.", "A search with twice the effort and another seed led DFT to a form of one of the changed surfaces over 0.1 eV lower in 11 of 46 repeated cases (by up to 1.33 eV). Those repeats were made without any deeper search. On halides, slabs with 1.5 to 2.1 times the atoms changed 12 cases' energies by 0.076 eV on average (2.1% of their mean size), and by at most 0.22. VASP, on the same structures and where it found the same total moments, changed 26 cases' energies by 0.035 eV on average (1.3% of their mean size), and by at most 0.18. A finer k-mesh changed 24 cases' energies by 0.007 eV on average (0.2% of their mean size), and by at most 0.08.", "With two or more ligands on the atom, one search alone can miss a far lower form. ", "Molecules and crystals passed our check of the changes between like cases, against measured or tabulated enthalpies, which include the vibrations that these energies lack. r²SCAN+rVV10's mean errors, with their shares of the enthalpies' mean size, were 0.17 eV (5%) for 19 sublimations of halides, 0.10 eV (9%) for 13 gaseous dimers and adducts, 0.31 eV (33%) for 9 gas reactions that each exchange two to four F for Cl (half of it from InF₃ alone) and 0.33 eV (35%) for 4 reactions that form gaseous acetylacetonates. In the first two groups its values mostly lie above the enthalpies. On r²SCAN+rVV10's structures the four shares were 4, 8, 50 and 52% in HSE06-D3(BJ); 11, 10, 39 and 46% in rev-vdW-DF2; 43, 42, 41 and 53% in RPBE; 4, 5, 35 and 24% in ωB97M-V.", "Energies are electronic ones, extrapolated to no smearing, with no zero-point, thermal or entropy terms and no spin–orbit coupling. They hold for this slab and coverage, and the slab's size wasn't varied for this case.", "These are differences between minima. No barrier was calculated, nor any decomposition of the ligands, and each gas is the one written molecule, though some would condense or form larger ones."], "values": [{"quantity": "energy to take up the last ligand from its acid", "definition": "[the starting surface] + Htfac → [the surface with 1 tfac on its Hf atom and 1 F fewer] + HF", "eV": {"r²SCAN+rVV10": -0.91, "HSE06-D3(BJ)": -0.84, "rev-vdW-DF2": -0.51, "RPBE": 0.93, "ωB97M-V": -1.02}, "agreement": "The 4 methods with dispersion agree on the sign, and span 0.51 eV, or 56% of r²SCAN+rVV10's value. RPBE, without dispersion, has the opposite sign to r²SCAN+rVV10."}, {"quantity": "energy for the atom to leave with its ligands", "definition": "[the surface with 1 tfac on its Hf atom and 1 F fewer] → [the surface without its Hf atom and 4 F] + HfF₃(tfac)", "eV": {"r²SCAN+rVV10": 3.5, "HSE06-D3(BJ)": 3.25, "rev-vdW-DF2": 2.64, "RPBE": 0.26, "ωB97M-V": 3.62}, "agreement": "The 4 methods with dispersion agree on the sign, and span 0.98 eV, or 28% of r²SCAN+rVV10's value. RPBE, without dispersion, has the same sign as r²SCAN+rVV10."}, {"quantity": "energy for the atom to leave as its plain halide", "definition": "[the starting surface] → [the surface without its Hf atom and 4 F] + HfF₄", "eV": {"r²SCAN+rVV10": 2.78, "HSE06-D3(BJ)": 2.59, "rev-vdW-DF2": 2.19, "RPBE": 1.03, "ωB97M-V": 2.87}, "agreement": "The 4 methods with dispersion agree on the sign, and span 0.68 eV, or 24% of r²SCAN+rVV10's value. RPBE, without dispersion, has the same sign as r²SCAN+rVV10."}, {"quantity": "energy of the whole removal from this site", "definition": "[the starting surface] + Htfac → [the surface without its Hf atom and 4 F] + HfF₃(tfac) + HF", "eV": {"r²SCAN+rVV10": 2.6, "HSE06-D3(BJ)": 2.41, "rev-vdW-DF2": 2.13, "RPBE": 1.19, "ωB97M-V": 2.6}, "agreement": "The 4 methods with dispersion agree on the sign, and span 0.47 eV, or 18% of r²SCAN+rVV10's value. RPBE, without dispersion, has the same sign as r²SCAN+rVV10."}], "notes": ["With 1 tfac, 1 of the surface's own O has changed site. That state's energy includes this, on which the methods can differ much."], "states": {"about": "All of these are r²SCAN+rVV10's, unless a key names another method. An atom's number is its place in the cell, and a bonded neighbour is any atom within about 1.3 times the sum of the covalent radii. A slab's gap and edges are those of the whole thin slab at its k-points, surface states and underside included, so they aren't the material's own. Where a molecule has no bound empty level, its LUMO is a state of its box. The dipole is the whole cell's, and is positive where its positive end is on top. Numbers differ from state to state. Positions are those of the reacting atom, its ligands and their bonded neighbours, or of the atoms around a vacancy, with the vacuum along +z.", "each": [{"state": "the starting surface", "formula": "Hf₃₆O₄₈F₄₈", "other_starts_relaxed_by_dft_lie_higher_by_eV": [0.22, 0.35, 0.62, 0.67, 0.68, 0.76, 0.77, 0.9, 1.19], "bonded_neighbours_Å": {"Hf112": "F127 1.88, F131 1.89, F95 1.89, F125 2.19, F130 2.20, F128 2.22"}, "bonds_that_tie_it_to_the_surface_Å": {"Hf112": [2.19, 2.2, 2.22]}, "bader_charges_e": {"Hf112": 2.85}, "gap_eV": {"r²SCAN+rVV10": 5.09, "HSE06-D3(BJ)": 6.27}, "band_edges_from_the_vacuum_eV": {"r²SCAN+rVV10": {"highest_filled": -9.91, "lowest_empty": -4.83}, "HSE06-D3(BJ)": {"highest_filled": -10.78, "lowest_empty": -4.51}}, "dipole_e_Å": -0.24, "positions_Å": "F95 0.26 -3.77 18.75; Hf112 -0.50 -2.18 18.07; F125 -1.22 -0.74 16.59; F127 -1.98 -1.86 19.19; F128 0.85 -2.43 16.33; F130 -1.84 -3.41 16.84; F131 0.70 -0.86 18.68"}, {"state": "the surface with 1 tfac on its Hf atom and 1 F fewer", "formula": "Hf₃₆C₅H₄O₅₀F₅₀", "other_starts_relaxed_by_dft_lie_higher_by_eV": [0.25, 0.25, 0.26, 0.96, 1.78, 1.8, 1.81, 1.82], "bonded_neighbours_Å": {"Hf112": "F119 1.88, F101 2.06, F129 2.07, F121 2.14, O132 2.02, O141 2.06"}, "bonds_that_tie_it_to_the_surface_Å": {"Hf112": [2.06, 2.07, 2.14]}, "ligands'_bonds_to_metal_atoms_Å": ["tfac: O132–Hf112 2.02, O141–Hf112 2.06"], "rise_from_its_starting_place_Å": -0.11, "bader_charges_e": {"Hf112": 2.85, "O132": -1.22, "O141": -1.23, "sum over the ligands": -0.56}, "gap_eV": {"r²SCAN+rVV10": 3.62, "HSE06-D3(BJ)": 4.49}, "band_edges_from_the_vacuum_eV": {"r²SCAN+rVV10": {"highest_filled": -7.76, "lowest_empty": -4.13}, "HSE06-D3(BJ)": {"highest_filled": -8.29, "lowest_empty": -3.8}}, "dipole_e_Å": 0.95, "positions_Å": "F101 -1.25 -0.56 16.59; Hf112 -0.54 -1.92 17.96; F119 -1.81 -1.83 19.34; F121 0.82 -2.35 16.35; F129 -1.71 -3.28 16.92; O132 0.93 -2.90 18.94; C133 2.18 -2.55 19.01; C134 3.11 -3.75 19.18; F135 2.78 -4.45 20.27; F136 2.97 -4.55 18.11; F137 4.39 -3.39 19.27; C138 2.68 -1.28 18.92; C139 1.84 -0.15 18.72; C140 2.38 1.22 18.80; O141 0.59 -0.29 18.49; H142 3.74 -1.12 19.01; H143 1.64 1.95 18.48; H144 2.68 1.43 19.84; H145 3.29 1.30 18.20"}, {"state": "Htfac", "formula": "C₅H₅O₂F₃", "bonded_neighbours_Å": {"H1": "O11 1.02"}, "bader_charges_e": {"H1": 0.65, "O11": -1.19}}, {"state": "HF", "formula": "HF", "bonded_neighbours_Å": {"H1": "F2 0.92"}, "bader_charges_e": {"H1": 0.72, "F2": -0.72}}, {"state": "the surface without its Hf atom and 4 F", "formula": "Hf₃₅O₄₈F₄₄", "other_starts_relaxed_by_dft_lie_higher_by_eV": [0.29, 0.32, 0.35, 0.35, 0.69, 0.93, 1.0, 1.0, 1.02, 1.18], "bonded_neighbours_Å": {"F124": "Hf105 1.89", "F126": "Hf111 1.89", "F121": "Hf103 1.89", "Hf105": "F124 1.89, F100 2.22, O93 2.11, O110 2.14, O88 2.18, O86 2.21, O80 2.23", "F123": "Hf106 1.90", "Hf112": "F127 1.87, F116 2.10, F99 2.22, F113 2.43, O85 2.05, O110 2.12, O88 2.14", "Hf106": "F123 1.90, F119 2.18, O89 2.10, O108 2.12, O85 2.14, O91 2.23, O79 2.27"}, "gap_eV": {"r²SCAN+rVV10": 5.04, "HSE06-D3(BJ)": 6.23}, "dipole_e_Å": -0.01, "positions_Å": "Hf105 -3.50 9.35 14.50; Hf106 2.61 13.06 14.53; Hf112 -0.61 10.79 15.18; F121 -6.46 10.78 16.63; F123 2.82 12.85 16.41; F124 -3.72 9.42 16.38; F126 -7.11 7.24 16.94"}, {"state": "HfF₃(tfac)", "formula": "HfC₅H₄O₂F₆", "bonded_neighbours_Å": {"Hf1": "F2 1.89, F4 1.89, F3 1.90, O5 2.10, O14 2.15"}, "bader_charges_e": {"Hf1": 2.79, "F2": -0.7, "F3": -0.71, "F4": -0.7, "O5": -1.24, "O14": -1.25}, "homo_lumo_gap_eV": {"r²SCAN+rVV10": 3.76, "HSE06-D3(BJ)": 4.6}, "positions_Å": "Hf1 10.26 7.49 9.91; F2 11.68 6.45 9.22; F3 9.03 6.11 10.38; F4 10.60 8.21 11.63; O5 8.73 8.21 8.67; C6 8.60 9.21 7.88; C7 7.23 9.25 7.21; F8 7.03 8.14 6.50; F9 6.26 9.34 8.13; F10 7.10 10.30 6.38; C11 9.54 10.18 7.61; C12 10.81 10.15 8.22; C13 11.83 11.20 7.92; O14 11.14 9.24 9.04; H15 9.30 10.97 6.92; H16 12.73 10.72 7.54; H17 12.10 11.69 8.86; H18 11.47 11.93 7.21"}, {"state": "HfF₄", "formula": "HfF₄", "bonded_neighbours_Å": {"Hf1": "F5 1.89, F2 1.89, F4 1.89, F3 1.89"}, "bader_charges_e": {"Hf1": 2.78, "F5": -0.69}}]}, "run_times": ["r²SCAN+rVV10 relaxation in our DFT code, with the learned potential PET-MAD choosing the steps, 35 runs (127 to 145 atoms): 49 to 541 s each on 16 vCPUs (AMD EPYC, AMD EPYC 9755, Intel Xeon).", "r²SCAN+rVV10 single point in our DFT code, with a search for lower electronic states, 35 runs (127 to 145 atoms): 107 to 584 s each on 16 vCPUs (AMD EPYC, AMD EPYC 9755, Intel Xeon, Intel Xeon 6975P-C).", "search for low forms with the learned potential PET-MAD and D3(BJ), 9 runs (127 to 145 atoms): 1,210 to 7,886 s each on 16 vCPUs (AMD EPYC, Intel Xeon).", "search for low forms with the learned potential PET-MAD and D3(BJ), 2 runs (132 atoms): 2,645 to 3,143 s each on 32 vCPUs (AMD EPYC).", "rev-vdW-DF2 single point in our DFT code, with a search for lower electronic states, 4 runs (127 to 145 atoms): 71 to 145 s each on 16 vCPUs (AMD EPYC, AMD EPYC 9755, Intel Xeon 6975P-C).", "RPBE single point in our DFT code, with a search for lower electronic states, 4 runs (127 to 145 atoms): 51 to 153 s each on 16 vCPUs (AMD EPYC, AMD EPYC 9755, Intel Xeon 6975P-C).", "HSE06-D3(BJ) single point in our DFT code, with a search for lower electronic states, 3 runs (127 to 132 atoms): 23 to 25 s each on one H100.", "ωB97M-V single point in our DFT code, with a search for lower electronic states, 3 runs (127 to 132 atoms): 56 to 64 s each on one H100.", "HSE06-D3(BJ) single point in our DFT code, with a search for lower electronic states (145 atoms): 762 s on 16 vCPUs (AMD EPYC).", "ωB97M-V single point in our DFT code, with a search for lower electronic states (145 atoms): 4,558 s on 16 vCPUs (Intel Xeon).", "search for a molecule's low forms with the learned potential OrbMol-v2, 4 runs (2 to 18 atoms): 16 to 129 s each on 8 vCPUs (AMD EPYC, Intel Xeon).", "r²SCAN+rVV10 relaxation of a molecule in our DFT code, with the learned potential OrbMol-v2 choosing the steps, 4 runs (2 to 18 atoms): 12 to 55 s each on 16 vCPUs (AMD EPYC, Intel Xeon).", "r²SCAN+rVV10 single point of a molecule in our DFT code, with a search for lower electronic states, 2 runs (15 to 18 atoms): 43 to 143 s each on 16 vCPUs (AMD EPYC, Intel Xeon).", "rev-vdW-DF2 single point of a molecule in our DFT code, with a search for lower electronic states, 2 runs (15 to 18 atoms): 20 to 112 s each on 16 vCPUs (AMD EPYC, Intel Xeon).", "RPBE single point of a molecule in our DFT code, with a search for lower electronic states, 2 runs (15 to 18 atoms): 10 to 62 s each on 16 vCPUs (AMD EPYC, Intel Xeon).", "HSE06-D3(BJ) single point of a molecule in our DFT code, with a search for lower electronic states, 2 runs (5 to 15 atoms): 11 to 19 s each on one H200.", "ωB97M-V single point of a molecule in our DFT code, with a search for lower electronic states (15 atoms): 22 s on one H200.", "r²SCAN+rVV10 single point of a molecule in our DFT code, with a search for lower electronic states, 2 runs (2 to 5 atoms): 32 to 57 s each on 8 vCPUs (AMD EPYC).", "rev-vdW-DF2 single point of a molecule in our DFT code, with a search for lower electronic states, 2 runs (2 to 5 atoms): 18 to 22 s each on 8 vCPUs (AMD EPYC).", "RPBE single point of a molecule in our DFT code, with a search for lower electronic states, 2 runs (2 to 5 atoms): 9 to 11 s each on 8 vCPUs (AMD EPYC).", "HSE06-D3(BJ) single point of a molecule in our DFT code, with a search for lower electronic states (2 atoms): 19 s on 8 vCPUs (AMD EPYC).", "ωB97M-V single point of a molecule in our DFT code, with a search for lower electronic states (2 atoms): 66 s on 8 vCPUs (AMD EPYC).", "HSE06-D3(BJ) single point of a molecule in our DFT code, with a search for lower electronic states (18 atoms): 12 s on one H100.", "ωB97M-V single point of a molecule in our DFT code, with a search for lower electronic states, 2 runs (5 to 18 atoms): 17 to 23 s each on one H100."]}